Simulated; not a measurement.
{"formula": "Ba2Mn2S5", "space_group": "C2/m", "property": "electric field gradients and quadrupole couplings", "method": {"name": "r²SCAN", "program": "dft", "known_error": "In our tests on 74 crystals, none a known magnet or with a U, 83 quadrupole couplings lay typically 10% from the measured ones, but small ones can be far off, and in four salts with nearly degenerate d orbitals Fe's Mössbauer splittings were mostly 1.6 to 3 times too large."}, "notes": ["The gradients are for atoms at rest. Vzz is the tensor's principal value of largest size. A coupling is the size of eQVzz/h, for the isotope's tabulated quadrupole moment Q (Stone, IAEA, INDC(NDS)-0833, 2021). A site's number counts its element's sites in the structure's order.", "The gradients are those of the magnetic state, whose order, uneven filling of the orbitals or slight distortion can give a site a gradient or an asymmetry that the structure's symmetry forbids. Where it makes a site's atoms differ, the largest is given. An NQR line leaves out the hyperfine field of that order, which would split it.", "The remaining notes are on the crystal's structure and ground state.", "r²SCAN can choose the wrong magnetic order, or give one to a crystal that really has none."], "caution": "Some of these results are doubtful; see the notes after them.", "values": {"sites": {"Ba": {"Vzz_1e21_V_per_m2": 2.55, "asymmetry": 0.38, "isotope": "137Ba", "quadrupole_coupling_size_MHz": 14.6, "highest_NQR_line_MHz": 7.44}, "Mn": {"Vzz_1e21_V_per_m2": 1.36, "asymmetry": 0.91, "Vzz_axis": "along b", "isotope": "55Mn", "quadrupole_coupling_size_MHz": 10.8, "highest_NQR_line_MHz": 2.91}, "S1": {"Vzz_1e21_V_per_m2": 6.66, "asymmetry": 0.55, "isotope": "33S", "quadrupole_coupling_size_MHz": 11.2, "highest_NQR_line_MHz": 5.86}, "S2": {"Vzz_1e21_V_per_m2": 7.61, "asymmetry": 0.21, "isotope": "33S", "quadrupole_coupling_size_MHz": 12.8, "highest_NQR_line_MHz": 6.43}, "S3": {"Vzz_1e21_V_per_m2": 3.45, "asymmetry": 0.9, "isotope": "33S", "quadrupole_coupling_size_MHz": 5.79, "highest_NQR_line_MHz": 3.27}}}, "structure": {"cell": {"a": 13.13, "b": 4.15, "c": 8.069, "beta": 93.79}, "sites": [["Ba", "4i", 0.42, 0, 0.6992], ["Mn", "4i", 0.1629, 0, 0.884], ["S", "2a", 0, 0, 0], ["S", "4i", 0.102, 0, 0.6133], ["S", "4i", 0.2495, 0, 0.1524]], "relaxed_in": "r²SCAN", "starting_structure": "a calculated one from the Alexandria database"}, "ground_state": {"method": "r²SCAN", "program": "dft", "energy_above_hull_meV_per_atom": 85, "magnetic_order": "antiferromagnetic"}, "notes_on_the_results": {"notes": ["By Löwdin's projections, Mn's d orbitals hold 5.40 electrons, and dxy + dx²−y² − (dxz + dyz)/2 − dz² is −0.02, with z along the axis of Vzz. These counts move charge from anions to cations, so they compare only between sites with like neighbours, and to about 0.03 electron. A positive imbalance makes Vzz more positive, but uneven p orbitals, which aren't counted, often outweigh it.", "Where the asymmetry is near 1, Vzz's sign and axis say little.", "The remaining notes are on the crystal's structure and ground state.", "Without a U, the gap in r²SCAN of a compound with moments on an open d shell can be several times too narrow."]}, "run_times": {"this_property": ["r²SCAN single point with electric field gradients (18 atoms, 96 k-points, spin-polarised): 21 s on 16 vCPUs (AMD EPYC).", "r²SCAN single point (18 atoms, 96 k-points, spin-polarised): 27 s on 16 vCPUs (AMD EPYC).", "Together these used 13 vCPU-minutes."]}}